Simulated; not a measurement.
{"formula": "Y3Pd8Ag", "space_group": "R3m", "property": "relaxed structure and formation energy", "method": {"name": "r²SCAN", "program": "dft", "known_error": "On alloys and other crystals with few anions or none in our tests, it missed measured formation enthalpies by 0.05 eV per atom and volumes by 1.5% on average. Its competing phases and elements may have used any of our builds. Put on one zero, their energies agreed within 0.13 meV per atom in nine of ten, but about one magnetic run in fifty ended in another state."}, "notes": ["A learned potential took the relaxation's first steps, and DFT finished it. No distortion of lower symmetry was looked for, except any that an order of spins or orbitals brings, so the crystal may be unstable against one.", "The hull is built from a list of measured and predicted phases of these elements, in the same method. Most of those were relaxed by a learned potential and then loosely by DFT, which in a few left the potential's cell as it was.", "In our tests the cohesive energies of 22 transition metals missed by 0.4 eV per atom on average, and a compound carries its elements' errors in proportion.", "The states at the Fermi level are averaged over about 0.1 eV.", "A label such as Y1 counts that element's sites, in the structure's order.", "The formation energy is relative to hcp Y (ferromagnetic in r²SCAN, unlike the real metal; the moments lower that metal by about 40 meV per Y atom), fcc Pd (ferromagnetic in r²SCAN, unlike the real metal; the moments lower that metal by about 10 meV per Pd atom) and fcc Ag.", "Our list of phases has no other structure of this formula, so none was compared."], "values": {"formation_energy_eV_per_atom": -0.719, "energy_above_hull_meV_per_atom": 126, "cohesive_energy_eV_per_atom": 4.72, "band_gap_eV": 0.0, "states_at_fermi_level_per_eV_per_atom": 0.49, "unenhanced_sommerfeld_coefficient_mJ_per_K2_per_mol_of_atoms": 1.16, "density_g_per_cm3": 9.34, "volume_Å3_per_atom": 18.17, "magnetic_order": "none", "dimensions_of_bonding": 3, "is_polar": true, "nearest_neighbours_Å": {"Pd–Pd": 2.65, "Y–Pd": 2.98, "Pd–Ag": 3.04}, "neighbours": {"Y1": "12 Pd (3 at 2.98, 3 at 3.11 and 6 at 3.28 Å), 3 Ag at 3.17 Å and 1 Y at 3.46 Å", "Y2": "12 Pd (6 at 3.10, 3 at 3.15 and 3 at 3.18 Å) and 4 Y (3 at 3.43 and 1 at 3.46 Å)", "Y3": "12 Pd (6 at 2.98, 3 at 3.21 and 3 at 3.42 Å), 1 Ag at 3.12 Å and 3 Y at 3.43 Å", "Pd1": "6 Pd (3 at 2.69 and 3 at 2.70 Å), 3 Y at 3.11 Å and 3 Ag at 3.12 Å [icosahedron]", "Pd2": "6 Pd (3 at 2.67 and 3 at 2.68 Å) and 6 Y (3 at 3.15 and 3 at 3.21 Å) [icosahedron]", "Pd3": "6 Pd (3 at 2.67, 2 at 2.68 and 1 at 2.70 Å), 1 Ag at 3.04 Å and 5 Y (2 at 3.10, 2 at 3.28 and 1 at 3.42 Å) [icosahedron]", "Pd4": "6 Pd at 2.65 to 2.70 Å, 4 Y (3 at 2.98 and 1 at 3.18 Å) and 2 Ag at 3.24 Å [icosahedron]", "Ag": "12 Pd (3 at 3.04, 3 at 3.12 and 6 at 3.24 Å) and 4 Y (1 at 3.12 and 3 at 3.17 Å)"}, "lowest_mixture_of_other_formulas": [{"formula": "Y2Pd5Ag", "space_group": "Pbam", "share_of_atoms": 0.667, "formation_energy_eV_per_atom": -0.826, "structure_is_by_analogy": true}, {"formula": "YPd3", "space_group": "Pm-3m", "share_of_atoms": 0.333, "formation_energy_eV_per_atom": -0.883, "structure_is_from": "the Materials Project"}], "energy_above_that_mixture_meV_per_atom": 126}, "structure": {"cell": {"a": 5.352, "c": 26.372}, "sites": [["Y", "3a", 0, 0, 0], ["Y", "3a", 0, 0, 0.1311], ["Y", "3a", 0, 0, 0.5208], ["Pd", "3a", 0, 0, 0.321], ["Pd", "3a", 0, 0, 0.8209], ["Pd", "9b", 0.1664, 0.8336, 0.405], ["Pd", "9b", 0.1682, 0.8318, 0.9037], ["Ag", "3a", 0, 0, 0.6393]], "relaxed_in": "r²SCAN", "before_relaxation": {"source": "a guess, made by putting other elements into a known structure and scaling its cell", "space_group": "R3m", "cell": {"a": 5.413, "c": 26.474}, "sites": [["Y", "3a", 0, 0, 0], ["Y", "3a", 0, 0, 0.1299], ["Y", "3a", 0, 0, 0.5177], ["Pd", "3a", 0, 0, 0.3195], ["Pd", "3a", 0, 0, 0.8196], ["Pd", "9b", 0.1664, 0.8336, 0.4039], ["Pd", "9b", 0.1682, 0.8318, 0.9021], ["Ag", "3a", 0, 0, 0.6369]]}}, "notes_on_the_results": {"notes": ["No lower state came from starting with parallel spins."]}, "run_times": {"relaxation_and_ground_state": ["The learned potential PET-MAD, first guess at the structure, which DFT may not use (12 atoms): 15 s on 4 vCPUs (AMD EPYC).", "r²SCAN single point, 5 runs (12 atoms): from 11 s (49 k-points, spin-polarised) to 58 s (196 k-points, spin-polarised, light settings) on 4 vCPUs, summing to 2.2 min.", "r²SCAN relaxation, 2 runs (12 atoms): 18 s (196 k-points, 5 steps) and 23 s (500 k-points, 4 steps) on 16 vCPUs (Intel Xeon).", "r²SCAN single point with band energies (12 atoms, 242 k-points, bands at 98 k-points): 23 s on 16 vCPUs (Intel Xeon).", "Together these used 27 vCPU-minutes."]}}